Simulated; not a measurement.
{"material": "an amorphous solid of 20.3% PbO, 5.2% Bi₂O₃, 4.9% Al₂O₃, 69.6% SiO₂ by moles", "nominal_atomic_percent": {"Al": 3.27, "Bi": 3.44, "O": 63.29, "Pb": 6.77, "Si": 23.22}, "how_its_cells_were_made": "The learned potential PET-MAD-S 1.6 cooled 6 melts of about 99 atoms (starting temperature 4000 to 4200 K) at 88 to 93 K/ps, with its pressure corrected to DFT's, to 45% of their starting temperature, and then to 300 K in a few ps. VASP, in r²SCAN+rVV10 without spin, then relaxed each glass's atoms and volume at 0 K. Springs kept the hot anions from pairing. So fast a quench leaves more disorder than a real glass has, and the composition may really crystallise or unmix.", "cell": "Number 5 of 6. One cell's values scatter about the glass's.", "atoms_in_the_cell": {"Al": 4, "Bi": 4, "O": 64, "Pb": 6, "Si": 23}, "structure": {"method": "A learned potential's quench, last relaxed in r²SCAN+rVV10 by our DFT code.", "cubic_cell_side_angstrom": 11.51, "positions_angstrom": {"Al": [[7.45, 7.4, 7.49], [4.52, 2.8, 7.75], [9.26, 6.15, 9.75], [8.37, 10.85, 7.0]], "Bi": [[4.07, 7.34, 8.06], [6.26, 5.0, 9.49], [0.38, 0.17, 1.17], [6.9, 7.83, 11.44]], "O": [[4.08, 6.21, 6.23], [0.16, 9.63, 8.63], [2.35, 9.14, 1.3], [4.37, 10.4, 0.27], [9.45, 8.66, 1.42], [7.74, 6.97, 9.16], [11.27, 11.14, 4.69], [6.26, 8.69, 7.31], [0.35, 1.69, 11.25], [8.88, 1.01, 4.07], [5.55, 2.88, 9.2], [4.47, 10.0, 5.96], [2.03, 3.19, 1.86], [8.38, 4.55, 10.1], [4.47, 7.17, 2.43], [7.31, 7.21, 2.11], [10.76, 2.23, 5.22], [1.76, 7.01, 2.68], [3.67, 5.69, 9.4], [2.16, 8.32, 7.88], [8.94, 7.48, 6.58], [9.85, 6.2, 2.35], [1.5, 3.09, 4.41], [10.65, 0.3, 9.39], [10.62, 7.34, 9.86], [3.33, 5.08, 3.63], [0.32, 9.23, 2.93], [2.47, 3.7, 10.73], [1.99, 9.52, 4.89], [2.99, 3.5, 8.15], [4.77, 8.26, 10.33], [0.19, 7.84, 0.63], [6.18, 5.9, 11.46], [2.93, 0.38, 5.08], [1.44, 1.78, 6.68], [7.18, 3.09, 0.37], [6.67, 11.28, 7.13], [0.25, 4.11, 6.68], [1.09, 5.09, 8.96], [3.09, 5.46, 1.04], [9.28, 2.09, 10.62], [6.08, 5.49, 4.56], [4.06, 1.22, 7.23], [4.45, 3.17, 0.92], [11.24, 4.18, 2.89], [8.86, 7.91, 3.97], [2.47, 0.25, 1.53], [9.01, 9.97, 8.39], [5.15, 3.74, 6.36], [8.52, 4.04, 3.08], [9.53, 0.58, 6.61], [2.11, 10.96, 7.5], [10.98, 8.65, 5.38], [3.93, 10.27, 3.17], [8.55, 9.87, 5.57], [10.11, 9.65, 10.79], [10.1, 5.25, 8.38], [2.54, 9.94, 9.94], [6.51, 5.92, 7.13], [0.12, 1.57, 2.65], [4.79, 10.34, 8.79], [8.96, 6.92, 11.39], [11.18, 2.83, 8.95], [9.7, 4.08, 0.75]], "Pb": [[11.43, 7.27, 7.72], [3.91, 3.1, 4.03], [5.89, 7.71, 3.99], [8.27, 2.94, 4.97], [6.24, 4.76, 1.94], [5.57, 1.69, 11.12]], "Si": [[10.08, 0.69, 5.1], [5.43, 5.33, 6.02], [3.39, 10.37, 4.74], [3.18, 6.21, 2.5], [10.23, 8.1, 11.43], [5.55, 10.16, 7.3], [0.4, 9.66, 4.5], [1.12, 8.24, 1.88], [8.91, 7.51, 2.41], [1.78, 9.76, 8.51], [3.0, 3.88, 0.73], [3.32, 10.39, 1.59], [10.77, 1.74, 10.07], [11.36, 4.27, 8.27], [2.58, 4.49, 9.31], [4.16, 9.73, 10.24], [10.29, 10.25, 9.3], [9.8, 4.6, 2.29], [8.62, 3.42, 11.26], [0.63, 2.82, 5.79], [0.8, 2.99, 2.88], [9.32, 8.5, 5.38], [2.66, 0.73, 6.68]]}}, "density": {"method": "The volume that VASP's r²SCAN+rVV10 gave after the learned potential's quench.", "known_error": "It was 4% from the measured density (root mean square) in 45 oxide glasses and dense films.", "g_per_cm3": 4.2}, "thermal_conductivity": {"method": "Calculated by the harmonic theory of Allen and Feldman, in r²SCAN+rVV10 without spin, by our plane-wave PAW DFT code. That relaxed the cell's atoms again at its volume, to 0.003 eV/Å, and found its force constants by perturbation theory, at 500 eV and Γ. They were interpolated to 4×4×4 wavevectors, with the long-ranged forces of the Born charges. A mode's diffusivity sums its couplings to the others by the heat flux, and we gave that sum's delta function a Gaussian's standard deviation of 1.3 meV, which is four spacings of the lower half of the modes. The modes have Bose–Einstein statistics, and the structure is frozen at every temperature. Anharmonicity, the long free paths of sound waves, any electrons' heat and a film's interfaces are left out.", "known_error": "It usually reads low, and it failed its check on films. For about 55 bulk oxide glasses at room temperature, it gave a median 0.8 of the measured value, and 0.65 to 1.1 for eight in ten. About a quarter of those were measured as diffusivities, which we multiplied by our own heat capacities. For 19 oxide and nitride films the median was 0.8 too, but that range was 0.5 to 1.6, and it predicted the changes between one laboratory's films no better than assuming none. In–Zn and In–Ga–Zn oxides read 0.45 to 0.75, and no oxide of Hf or Zr could be checked. Other temperatures are nearly unchecked, and the cold values can be much lower still, as Si₃N₄'s was at 100 K.", "cautions": ["Some of these results are doubtful; see the notes after them."], "at_300_k_w_per_m_k": 0.663, "along_x_y_and_z_at_300_k_w_per_m_k": [0.617, 0.599, 0.773], "by_temperature_w_per_m_k": {"100 K": 0.319, "150 K": 0.449, "200 K": 0.543, "250 K": 0.612, "300 K": 0.663, "400 K": 0.733, "500 K": 0.775, "600 K": 0.802}, "notes_on_the_results": {"cautions": ["In this cell, some interpolated modes away from Γ are imaginary, and are left out."]}}, "dielectric_response": {"method": "Perturbation theory in r²SCAN+rVV10 by our DFT code, on a shifted 2×2×2 mesh, with the ions' part from the harmonic modes at Γ. One soft mode can dominate that part in a cell.", "known_error": "These weren't themselves checked against measurements. In 356 oxide cells both constants were a median 2% above those of a method in VASP, whose static constant erred by about 25% against measured oxides. That one was 1.6 to 1.8 times too high for five of nine films with much La or Zr, and only 0.4 to 0.6 of the four highest measured constants, those of Nb₂O₅, SrTa₂O₆, LaLuO₃ and a bismuth borate.", "electronic_dielectric_constant": 2.85, "static_dielectric_constant": 8.19, "mean_born_charges_e": {"Al": 2.69, "Bi": 3.44, "O": -1.84, "Pb": 2.66, "Si": 3.35}}, "run_times": ["r²SCAN+rVV10 relaxation, perturbation theory with a field and Allen–Feldman sums in our DFT code (101 atoms): 627 s on 16 vCPUs (AMD EPYC)."]}